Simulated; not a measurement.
{"formula": "CeTh2PuS4", "space_group": "P2/m", "property": "magnetic ground state among collinear orders", "method": {"name": "r²SCAN", "program": "dft", "known_error": "On compounds of Ce, Yb and the actinides in our tests, it told rightly whether a magnet has a net moment or is an antiferromagnet in 29 of 41, and gave moments to 30 of 43 that have no magnetic order."}, "notes": ["The moments are spins alone, and a site's is that within a sphere whose radius is about 0.4 of its atom's shortest bond.", "The values with spin–orbit coupling rest on a further run, with no atom moved and the spins started along c. All the others leave it out. A small change in Ce's spin doesn't show that the coupling matters little.", "r²SCAN leaves the 4f electron of trivalent Ce at the Fermi level, which can make an insulator a metal. A partly filled 4f shell has several states in r²SCAN, and a calculation can end in one that is up to 0.1 eV per atom above the lowest.", "A partly filled 5f shell has several states in r²SCAN, and a calculation can end in one that is up to 0.1 eV per atom above the lowest, with another gap and another ranking of the magnetic orders. In our tests, r²SCAN's volumes for metals with moments on plutonium ran from 6% too small to 10% too large.", "The moments on plutonium are the spins alone, without the orbital moment, which opposes the spin and is usually as large or larger. The real moments on plutonium, and their order, may be quite different, and in many such metals they vanish. With five 5f electrons plutonium's real moment is about 1 μB at most, and with six it is zero, so a larger spin here doesn't mean a larger real moment.", "DFT can miss strong correlation in the 5f bands of plutonium, so the real states at the Fermi level may be quite different.", "r²SCAN can give a metal moments that are too large, or that the real one lacks, and can choose the wrong order.", "The moment on Ce is the spin alone, without the orbital moment, which opposes the spin and is usually larger."], "caution": "Some of these results are doubtful; see the notes after them.", "structure": {"cell": {"a": 6.968, "b": 4.045, "c": 7.025, "beta": 109.51}, "sites": [["Ce", "1a", 0, 0, 0], ["Th", "1f", 0, 0.5, 0.5], ["Th", "1g", 0.5, 0, 0.5], ["Pu", "1e", 0.5, 0.5, 0], ["S", "2m", 0.254, 0, 0.754], ["S", "2n", 0.2526, 0.5, 0.248]], "relaxed_in": "r²SCAN", "starting_structure": "a calculated one from the Alexandria database"}, "values": {"magnetic_order": "antiferromagnetic", "kind_of_order_is_decided_in_this_method": true, "net_moment_μB_per_formula_unit": 0.0, "site_moments_μB": {"Ce": [0.91, -0.91], "Pu": [5.0, -5.0]}, "with_spin_orbit": {"sizes_of_spin_moments_μB": {"Ce": 0.9, "Pu": 4.76}, "net_spin_moment_μB_per_formula_unit": 5.31}, "without_it_on_the_same_k_points": {"sizes_of_spin_moments_μB": {"Ce": 0.91, "Pu": 5.0}, "net_spin_moment_μB_per_formula_unit": 0.0}, "list_of_orders": [{"order": "the ground state's order (spins opposed in all of the Pu–Pu pairs at 4.03 Å, half at 7.01 Å and half of the Ce–Pu pairs at 4.04 Å)", "energy_meV_per_magnetic_atom": -40}, {"order": "Ce opposed to Pu (spins opposed in none of the Pu–Pu pairs at 4.03 Å, none at 7.01 Å and all of the Ce–Pu pairs at 4.04 Å)", "energy_meV_per_magnetic_atom": -28}, {"order": "spins opposed in none of the Pu–Pu pairs at 4.03 Å, half at 7.01 Å and all of the Ce–Pu pairs at 4.04 Å", "energy_meV_per_magnetic_atom": -27}, {"order": "parallel spins", "energy_meV_per_magnetic_atom": 0}]}, "ground_state": {"method": "r²SCAN", "program": "dft", "energy_above_hull_meV_per_atom": 6}, "notes_on_the_results": {"notes": ["By their coarse meshes of k-points, the list's energies can be several meV off.", "Pu spins are opposed in all of the Pu–Pu pairs at 4.04 Å. Ce spins are opposed in all of the Ce–Ce pairs at 4.04 Å. The spins form (011) layers 1.7 Å apart, two up and two down.", "This is the lowest state found from ten collinear starts. The list's distances and energies, per Ce or Pu atom, are from rougher runs with fewer k-points, on the structure relaxed from parallel spins. With the two compared states relaxed and with the full k-points, this state lies 6.7 meV per Ce or Pu atom below parallel spins. The list leaves out further states, from −27 up.", "The list's differences are far larger than the final runs', so its states probably have other fillings of the orbitals, and those differences aren't couplings of the spins.", "Spin–orbit coupling takes the ground state's density of states at the Fermi level from 0.57 to 0.85 per eV per atom. So large a change may come from a sharp peak, and is then unreliable."]}}